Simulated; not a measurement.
{"formula": "La3YIr8", "space_group": "R3m", "property": "pair of antisites", "of": {"defect": "La and Y on each other's sites", "charge": 0}, "method": {"name": "r²SCAN supercell, relaxed in a fixed cell", "program": "dft", "known_error": "It wasn't checked against measurement; in our tests larger cells changed it by up to 0.52 eV, and may change it by more where the two atoms aren't neighbours or leave their sites."}, "notes": ["Two nearby atoms of unlike elements, from among Ir, La and Y, were exchanged in a supercell of 48 atoms that repeats every 10.8 Å, and all atoms were relaxed in the fixed cell.", "An element's sites are numbered in the order in which the structure lists them.", "The values leave out spin–orbit coupling."], "caution": "The crystal's structure or ground state is in some doubt; see the notes after the results.", "structure": {"cell": {"a": 5.419, "c": 26.556}, "sites": [["La", "3a", 0, 0, 0], ["La", "3a", 0, 0, 0.125], ["La", "3a", 0, 0, 0.4999], ["Y", "3a", 0, 0, 0.625], ["Ir", "3a", 0, 0, 0.3122], ["Ir", "3a", 0, 0, 0.8124], ["Ir", "9b", 0.1663, 0.8337, 0.8971], ["Ir", "9b", 0.1673, 0.8327, 0.3945]], "relaxed_in": "r²SCAN", "starting_structure": "a calculated one from the Alexandria database"}, "values": {"energy_to_exchange_two_nearby_atoms_eV": -0.17}, "ground_state": {"method": "r²SCAN", "program": "dft", "energy_above_hull_meV_per_atom": 15, "magnetic_order": "none"}, "notes_on_the_results": {"notes": ["The cheapest pair is La1–Y (3.32 Å), whose exchange takes −0.17 eV. Since that is below zero, the crystal is lower with some atoms exchanged than in this order.", "The mean distance to the atoms that were nearest to each site goes from 3.20 to 3.17 Å with Y on La1's site (2 La, 2 Y and 12 Ir, which end at 3.09 to 3.34 Å) and from 3.20 to 3.22 Å with La on Y's site (1 Y, 3 La and 12 Ir, which end at 3.17 to 3.33 Å).", "A learned potential (PET-OMat) gave DFT its first guesses, and found no other low minimum by pushing the atoms around this pair, leaving aside any in which it goes back. Also relaxed: La2–Y (5.42 Å), 0.14 eV higher; La3–Y (3.32 Å), 0.16 eV higher. Part of that comparison is only on the relaxation's coarser k-points. Further pairs were relaxed only with that potential, which puts Ir4–La3 (3.21 Å), Ir2–La3 (3.18 Å), Ir3–Y (3.16 Å) and 14 more higher, though it can misrank them.", "The remaining notes are on the crystal's structure and ground state.", "Spin–orbit coupling takes the ground state's density of states at the Fermi level from 0.35 to 0.59 per eV per atom. So large a change may come from a sharp peak, and is then unreliable."]}, "run_times": {"this_property": ["The learned potential PET-OMat, relaxations of a supercell with an antisite pair (48 atoms, 20 defect positions): 30 s on 16 vCPUs (Intel Xeon).", "r²SCAN relaxation in a fixed cell, 4 runs (48 atoms, 16 k-points, 4 steps): 27 to 42 s each on 16 vCPUs, summing to 2.2 min.", "r²SCAN single point, 9 runs: from 17 s (12 atoms, 784 k-points) to 3.3 min (48 atoms, 196 k-points) on 16 vCPUs (AMD EPYC), summing to 9.9 min.", "r²SCAN single point (12 atoms, 64 k-points): 9 s on 4 vCPUs (Intel Xeon).", "Together these used 3.4 vCPU-hours.", "Its runs, timed or not, include those on the perfect crystal."]}}